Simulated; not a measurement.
{"material": "amorphous Hf₅₄Si₂₀Ta₁₄Nb₁₂ oxide", "family": "optical oxide films and glasses", "design": {"base": "Hf", "second": "Nb", "second_percent": 12, "third": "Si", "third_percent": 20, "fourth": "Ta", "fourth_percent": 14}, "nominal_atomic_percent": {"Hf": 17.25, "Nb": 3.83, "O": 68.05, "Si": 6.39, "Ta": 4.47}, "method": "One cell of this glass, which learned potentials quenched from the melt and DFT then relaxed. One cell's values scatter about the glass's. Springs kept the hot anions from pairing. So fast a quench leaves more disorder than a real glass has, and the composition may really crystallise or unmix. VASP then calculated the cells in r²SCAN+rVV10 at one k-point, without spin. A cell counts as relaxed if no force is over 0.15 eV/Å. A learned potential proposes how the ions follow a strain or a field, and directions in which it slides are pinned. That can leave one cell's modulus a fifth too high. The moduli are Voigt's averages, an upper bound. Neighbours are counted within 1.32 times the cation's usual distance to its three nearest anions, and their means are over the cations. The mean bond length averages each kind of bond's median. The formation energy is from the elements' crystals and molecules, whose runs had their own cutoff and k-meshes, with no correction. The electrons' responses are plain r²SCAN's. The spectrum is of independent electrons on a finer mesh, with the empty bands raised by HSE06's shift. Tauc's line is fitted where α is 30,000 to 200,000 per cm, and no gap is given where it ends well below the cells' lowest transitions. The index is at 633 nm, from ε∞ in a finite field, with that spectrum's dispersion.", "check_against_measurements": {"summary": "Against measurements on dense films and bulk glasses of oxides and oxynitrides, this method's mean error, and its root-mean-square error in a change, were: density 1% low and 5% (45 cases); Young's modulus 18% low and 21% (29 cases); index 1% high and 3% (34 cases); dielectric constant κ 3% low and 37% (76 cases); Tauc gap 13% low and 23% (31 cases, and 1 with no value). Over amorphous materials of all sorts, they were 1% high and 2% for 50 bond lengths, and 1% high and 13% for 53 coordination numbers. No formation energy or thermal conductivity was compared.", "properties": {"density": {"bar": "met", "least_change_taken_as_resolved": "12%"}, "Young's modulus": {"bar": "missed, with an error in a change of 21% (23% among films), against a bar of 11% and 64% for predicting no change", "least_change_taken_as_resolved": "26%"}, "refractive index": {"bar": "missed, with an error in a change of 4.1% among films, against a bar of 3.5% and 19% for predicting no change", "least_change_taken_as_resolved": "7%"}, "dielectric constant κ": {"bar": "missed, with an error in a change of 37% (45% among films), against a bar of 15% and 90% for predicting no change", "least_change_taken_as_resolved": "57%"}, "Tauc gap": {"bar": "missed, with an error in a change of 23%, against a bar of 9% and 39% for predicting no change", "least_change_taken_as_resolved": "26%"}, "mean bond length": {"bar": "missed, with an error in a change of 2.7% among films, against a bar of 2% and 22% for predicting no change", "least_change_taken_as_resolved": "4%"}, "mean coordination number": {"bar": "missed, with an error in a change of 13% (15% among films), against a bar of 10% and 69% for predicting no change", "least_change_taken_as_resolved": "17%"}}}, "atoms_in_the_cell": {"Hf": 17, "Nb": 4, "O": 66, "Si": 6, "Ta": 4}, "density_g_per_cm3": 7.312, "youngs_modulus_gpa": 109.201, "mean_coordination": 5.613, "mean_bond_length_angstrom": 1.989, "formation_energy_ev_per_atom": -3.35, "static_dielectric_constant": 14.985, "refractive_index": 2.035, "tauc_gap_ev": 4.558, "bulk_modulus_gpa": 90.642, "shear_modulus_gpa": 42.026, "electronic_dielectric_constant": 4.007, "hse06_gap_between_levels_at_gamma_ev": 4.787, "failures": [], "structure_from_the_learned_potential": {"cubic_cell_side_angstrom": 10.703, "positions_angstrom": {"Hf": [[3.392, 5.236, 9.495], [2.051, 6.829, 1.167], [8.943, 6.415, 7.438], [2.223, 10.683, 1.946], [0.279, 1.562, 4.063], [6.47, 3.911, 0.212], [0.094, 2.986, 7.687], [8.922, 9.964, 2.89], [3.927, 8.582, 7.564], [1.711, 6.006, 6.906], [7.013, 2.157, 2.984], [9.654, 1.81, 0.812], [10.415, 5.363, 3.927], [5.336, 5.637, 6.712], [10.696, 9.045, 0.006], [9.759, 5.398, 10.442], [1.585, 3.572, 1.787]], "Nb": [[6.681, 7.166, 9.729], [1.335, 8.745, 4.608], [7.843, 1.382, 8.625], [5.024, 2.444, 7.407]], "O": [[4.469, 4.237, 7.922], [3.574, 6.604, 2.409], [7.859, 2.622, 1.079], [4.748, 5.226, 4.837], [5.352, 1.452, 3.857], [6.691, 2.904, 9.159], [3.278, 3.955, 2.742], [7.002, 6.113, 7.719], [3.968, 1.942, 6.036], [0.175, 7.404, 4.152], [4.143, 10.215, 1.347], [1.336, 1.515, 8.23], [9.826, 4.893, 8.515], [10.419, 3.694, 0.595], [7.86, 5.351, 0.182], [4.083, 9.999, 9.079], [6.335, 1.173, 7.311], [8.702, 2.845, 7.168], [9.249, 8.429, 6.798], [9.106, 1.368, 2.925], [6.385, 8.519, 0.362], [2.053, 4.865, 0.261], [3.838, 1.791, 9.052], [7.012, 0.041, 2.151], [3.604, 6.445, 7.673], [8.639, 5.699, 3.154], [0.647, 5.0, 5.693], [0.923, 5.558, 2.365], [2.955, 7.081, 10.112], [8.678, 5.109, 5.862], [6.346, 3.765, 6.421], [0.342, 7.206, 7.679], [0.265, 3.453, 3.436], [3.798, 10.143, 6.3], [2.806, 1.87, 0.825], [0.233, 2.175, 5.908], [0.077, 7.043, 0.19], [1.523, 10.513, 10.553], [2.402, 1.188, 3.792], [4.373, 3.769, 10.652], [9.55, 10.356, 0.893], [0.721, 1.557, 1.853], [8.7, 0.186, 7.384], [8.607, 7.22, 9.338], [0.54, 9.671, 6.072], [1.756, 4.463, 8.205], [6.188, 6.384, 2.439], [8.367, 8.143, 2.321], [8.599, 10.145, 4.815], [5.965, 3.804, 2.276], [5.486, 5.746, 10.067], [1.913, 9.212, 8.037], [1.443, 8.773, 1.524], [7.909, 2.965, 4.535], [2.34, 7.685, 5.816], [5.464, 1.604, 0.523], [10.353, 9.512, 8.856], [5.371, 9.606, 4.234], [6.808, 9.284, 6.431], [2.844, 9.545, 3.694], [9.562, 1.935, 9.412], [7.15, 0.194, 9.889], [7.161, 7.521, 4.531], [0.264, 10.195, 3.445], [5.026, 7.609, 6.009], [5.63, 8.072, 8.587]], "Si": [[7.579, 6.909, 3.042], [4.088, 2.191, 10.645], [8.34, 9.743, 6.34], [6.069, 8.535, 5.187], [7.933, 3.645, 5.983], [0.208, 8.869, 7.491]], "Ta": [[2.399, 0.156, 8.953], [5.91, 10.331, 0.698], [4.679, 5.2, 3.0], [4.042, 0.343, 4.646]]}}, "structure_relaxed_by_dft": {"cubic_cell_side_angstrom": 10.673, "positions_angstrom": {"Hf": [[3.302, 5.261, 9.414], [1.992, 6.76, 1.181], [8.981, 6.478, 7.48], [2.192, 10.52, 1.872], [0.328, 1.43, 4.036], [6.374, 3.888, 0.211], [0.241, 3.179, 7.422], [8.8, 9.931, 2.869], [3.866, 8.676, 7.58], [1.782, 6.071, 6.602], [7.041, 2.197, 2.975], [9.607, 1.768, 0.841], [10.322, 5.174, 4.065], [5.322, 5.738, 6.722], [10.501, 8.909, 0.004], [9.683, 5.333, 10.436], [1.485, 3.613, 1.808]], "Nb": [[6.644, 7.109, 9.704], [1.355, 8.681, 4.558], [7.816, 1.409, 8.58], [5.043, 2.533, 7.22]], "O": [[4.495, 4.301, 7.878], [3.5, 6.514, 2.464], [7.806, 2.623, 1.08], [4.438, 5.234, 4.938], [5.409, 1.469, 3.842], [6.671, 2.939, 9.114], [3.268, 3.824, 2.654], [7.035, 6.146, 7.742], [3.94, 2.048, 5.872], [0.495, 6.987, 4.607], [4.134, 10.144, 1.407], [1.327, 1.695, 8.332], [9.846, 4.916, 8.512], [10.322, 3.666, 0.666], [7.763, 5.341, 0.163], [4.018, 10.029, 9.175], [6.421, 1.343, 7.085], [8.773, 2.935, 7.118], [9.249, 8.429, 6.766], [9.102, 1.348, 2.911], [6.384, 8.479, 0.37], [1.953, 4.833, 0.229], [3.968, 1.825, 8.791], [6.978, 0.067, 2.094], [3.541, 6.515, 7.648], [8.648, 5.682, 3.161], [0.601, 4.627, 5.866], [0.881, 5.486, 2.468], [2.936, 7.083, 10.149], [8.73, 5.208, 5.836], [6.375, 3.929, 6.309], [0.459, 7.207, 7.561], [0.251, 3.348, 3.484], [3.942, 10.234, 6.299], [2.763, 1.465, 0.247], [0.316, 1.96, 5.875], [0.059, 6.926, 0.25], [1.372, 10.242, 10.56], [2.414, 1.106, 3.699], [4.251, 3.729, 10.58], [9.454, 10.299, 0.914], [0.808, 1.537, 1.785], [8.744, 0.231, 7.371], [8.627, 7.241, 9.389], [0.544, 9.635, 5.988], [1.807, 4.621, 8.066], [6.118, 6.331, 2.608], [8.312, 8.084, 2.339], [8.565, 10.159, 4.804], [5.914, 3.798, 2.29], [5.419, 5.717, 10.065], [1.886, 9.389, 8.028], [1.333, 8.628, 1.665], [7.991, 3.074, 4.487], [2.484, 7.928, 5.904], [5.417, 1.613, 0.492], [10.27, 9.402, 8.831], [5.418, 9.584, 4.195], [6.813, 9.316, 6.465], [2.869, 9.454, 3.705], [9.414, 1.85, 9.499], [7.022, 0.184, 9.762], [7.189, 7.503, 4.608], [0.222, 10.046, 3.44], [5.025, 7.662, 6.033], [5.549, 8.023, 8.597]], "Si": [[7.548, 6.862, 3.115], [4.12, 2.15, 10.402], [8.351, 9.759, 6.342], [6.091, 8.558, 5.217], [7.969, 3.734, 5.954], [0.299, 8.894, 7.468]], "Ta": [[2.362, 0.336, 9.117], [5.864, 10.29, 0.643], [4.59, 5.136, 3.081], [4.08, 0.354, 4.594]]}}, "run_times": ["melt and quench on the learned potential PET-MAD-S 1.6 (with VASP's single points, to correct its pressure), 6 runs (97 to 100 atoms): 7,633 to 7,757 s each on 4 vCPUs (AMD EPYC).", "r²SCAN+rVV10 relaxation in VASP, 6 runs (97 to 100 atoms): 473 to 1,576 s each on 16 vCPUs (AMD EPYC).", "r²SCAN response to a field in VASP, 4 runs (97 to 100 atoms): 1,648 to 2,662 s each on 16 vCPUs (AMD EPYC).", "r²SCAN+rVV10 force constants in VASP, 4 runs (97 to 100 atoms): 588 to 924 s each on 16 vCPUs (AMD EPYC, Intel Xeon).", "r²SCAN+rVV10 elastic constants in VASP, 6 runs (97 to 100 atoms): 1,213 to 1,475 s each on 16 vCPUs (AMD EPYC, Intel Xeon).", "HSE06 levels in VASP, 4 runs (97 to 100 atoms): 239 to 254 s each on 16 vCPUs (AMD EPYC).", "r²SCAN optical spectrum in VASP, 4 runs (97 to 100 atoms): 799 to 894 s each on 16 vCPUs (AMD EPYC)."]}